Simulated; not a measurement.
{"material": "amorphous Ge₄₀Se₆₀", "family": "infrared chalcogenide glasses", "design": {"base": "Se", "second": "Ge", "second_percent": 40, "third": null, "third_percent": 0, "fourth": null, "fourth_percent": 0}, "nominal_atomic_percent": {"Ge": 40.0, "Se": 60.0}, "method": "One cell of this glass, which learned potentials quenched from the melt and DFT then relaxed. One cell's values scatter about the glass's. The melts were cooled under a load, which was chosen to bring six trial glasses near their measured densities. So fast a quench leaves more disorder than a real glass has, and the composition may really crystallise or unmix. VASP then calculated the cells in r²SCAN+rVV10 at one k-point, without spin. A cell counts as relaxed if no force is over 0.15 eV/Å. A learned potential proposes how the ions follow a strain or a field, and directions in which it slides are pinned. That can leave one cell's modulus a fifth too high. The moduli are Voigt's averages, an upper bound. Neighbours are counted within 0.4 Å of the sum of their covalent radii but not across four-membered rings, and their means are over the atoms. The mean bond length averages each kind of bond's median. The formation energy is from the elements' crystals and molecules, whose runs had their own cutoff and k-meshes, with no correction. The electrons' responses are plain r²SCAN's. The spectrum is of independent electrons on a finer mesh, with the empty bands raised by HSE06's shift. Tauc's line is fitted where α is 100,000 to 400,000 per cm. The index is at 1550 nm, from that spectrum alone. The index leaves out the defects' absorption, below the Tauc gap or under 0.25 eV in r²SCAN. A nearly gapless cell's index can be a fifth from the others'.", "check_against_measurements": {"summary": "Against measurements on chalcogenide films and glasses, this method's mean error, and its root-mean-square error in a change, were: density 3% low and 4% (32 cases, and 1 with no value); Young's modulus 14% low and 20% (32 cases); index 7% high and 11% (18 cases); dielectric constant κ 4% high and 24% (8 cases, and 2 with no value); Tauc gap 22% low and 29% (27 cases). Over amorphous materials of all sorts, they were 1% high and 2% for 50 bond lengths, and 1% high and 13% for 53 coordination numbers. Between like materials the Tauc gap did no better than predicting no change. There were too few cases to judge dielectric constant κ. No formation energy or thermal conductivity was compared.", "properties": {"density": {"bar": "met", "least_change_taken_as_resolved": "10%"}, "Young's modulus": {"bar": "missed, with an error in a change of 20%, against a bar of 13% and 44% for predicting no change", "least_change_taken_as_resolved": "22%"}, "refractive index": {"bar": "missed, with an error in a change of 11%, against a bar of 3.5% and 22% for predicting no change", "least_change_taken_as_resolved": "13%"}, "mean bond length": {"bar": "missed, with an error in a change of 2.7% among films, against a bar of 2% and 22% for predicting no change", "least_change_taken_as_resolved": "4%"}, "mean coordination number": {"bar": "missed, with an error in a change of 13% (15% among films), against a bar of 10% and 69% for predicting no change", "least_change_taken_as_resolved": "17%"}}, "failed": {"Tauc gap, between like materials": "an error in a change of 29%, against a bar of 9% and 24% for predicting no change"}}, "atoms_in_the_cell": {"Ge": 40, "Se": 60}, "density_g_per_cm3": 4.531, "youngs_modulus_gpa": 25.193, "mean_coordination": 2.7, "mean_bond_length_angstrom": 2.408, "formation_energy_ev_per_atom": -0.189, "static_dielectric_constant": 14.042, "refractive_index": 2.815, "tauc_gap_ev": 1.33, "bulk_modulus_gpa": 17.387, "shear_modulus_gpa": 10.009, "electronic_dielectric_constant": 7.615, "hse06_gap_between_levels_at_gamma_ev": 1.635, "failures": [], "structure_from_the_learned_potential": {"cubic_cell_side_angstrom": 14.064, "positions_angstrom": {"Ge": [[7.811, 4.348, 1.858], [9.874, 0.074, 11.074], [6.191, 1.96, 7.471], [10.894, 10.291, 3.661], [6.432, 3.974, 9.82], [7.205, 7.261, 5.894], [7.235, 10.588, 7.83], [2.362, 7.96, 7.578], [8.573, 9.543, 13.488], [2.002, 3.055, 8.257], [7.907, 1.06, 4.457], [9.9, 3.615, 11.179], [12.671, 12.75, 3.998], [0.711, 13.315, 2.767], [1.966, 13.438, 13.383], [6.483, 10.948, 13.498], [13.658, 8.3, 1.614], [3.84, 5.42, 1.265], [4.434, 13.147, 2.601], [3.085, 10.018, 0.67], [1.405, 2.833, 12.437], [6.182, 7.71, 1.02], [2.264, 8.912, 9.827], [10.466, 7.346, 11.121], [12.99, 7.628, 4.844], [1.448, 5.911, 2.84], [2.811, 0.671, 7.441], [5.447, 7.607, 9.004], [10.176, 2.0, 0.456], [7.418, 13.49, 10.495], [0.44, 4.705, 6.216], [5.997, 12.89, 6.154], [2.233, 11.592, 7.736], [8.707, 10.743, 4.862], [10.419, 1.543, 4.284], [2.632, 2.128, 1.842], [10.288, 10.772, 10.692], [2.014, 5.047, 10.314], [9.433, 5.121, 4.418], [13.481, 9.019, 11.987]], "Se": [[2.42, 11.665, 2.87], [7.568, 12.731, 3.906], [14.015, 13.558, 0.549], [13.437, 5.064, 4.113], [5.398, 11.048, 1.59], [1.13, 13.262, 6.497], [10.623, 10.636, 13.069], [7.633, 3.016, 11.627], [1.026, 8.336, 3.561], [0.037, 10.036, 0.193], [13.65, 3.079, 7.612], [9.998, 5.209, 2.104], [10.542, 14.047, 13.407], [9.486, 11.108, 7.03], [0.032, 6.14, 0.852], [7.917, 11.036, 10.322], [6.488, 5.446, 0.169], [1.625, 1.211, 3.77], [10.87, 3.963, 13.324], [2.811, 9.865, 6.21], [8.299, 8.613, 1.608], [6.709, 9.512, 4.901], [4.394, 3.429, 2.653], [4.217, 6.534, 7.275], [7.883, 2.058, 1.2], [7.34, 4.063, 7.625], [11.495, 12.643, 10.059], [4.659, 7.339, 2.736], [2.858, 11.422, 12.669], [0.245, 6.893, 7.312], [0.81, 3.058, 0.683], [7.878, 0.318, 7.11], [4.684, 1.186, 5.744], [1.616, 7.621, 11.637], [11.976, 0.279, 5.591], [10.846, 1.905, 9.892], [3.791, 0.498, 0.479], [11.125, 12.195, 2.276], [5.593, 5.993, 10.757], [5.214, 8.788, 13.116], [10.59, 3.509, 5.679], [3.427, 3.937, 12.038], [4.563, 9.617, 9.935], [12.657, 10.665, 5.235], [13.981, 4.114, 11.216], [6.333, 13.141, 12.705], [11.435, 8.188, 2.57], [12.087, 7.107, 12.766], [11.105, 8.933, 9.464], [3.975, 12.962, 8.669], [2.659, 4.018, 6.028], [4.917, 2.144, 9.478], [10.171, 5.448, 9.705], [1.38, 0.64, 11.479], [7.66, 8.12, 8.317], [11.72, 1.843, 2.271], [9.704, 7.122, 5.603], [7.094, 4.597, 4.11], [8.284, 7.749, 11.951], [0.852, 10.78, 9.485]]}}, "structure_relaxed_by_dft": {"cubic_cell_side_angstrom": 14.096, "positions_angstrom": {"Ge": [[7.817, 4.348, 1.893], [9.86, 0.084, 11.081], [6.192, 1.906, 7.501], [10.906, 10.319, 3.656], [6.411, 3.964, 9.844], [7.285, 7.335, 5.913], [7.266, 10.707, 7.847], [2.414, 7.97, 7.589], [8.587, 9.476, 13.563], [1.951, 3.068, 8.314], [7.948, 1.068, 4.446], [9.845, 3.625, 11.203], [12.717, 12.794, 4.001], [0.723, 13.337, 2.802], [2.027, 13.435, 13.462], [6.56, 10.928, 13.616], [13.66, 8.377, 1.576], [3.738, 5.463, 1.364], [4.452, 13.187, 2.628], [3.194, 9.983, 0.686], [1.457, 2.803, 12.463], [6.182, 7.643, 1.076], [2.315, 8.898, 9.847], [10.433, 7.359, 11.115], [13.047, 7.695, 4.838], [1.406, 5.959, 2.78], [2.825, 0.679, 7.445], [5.504, 7.619, 8.975], [10.183, 2.022, 0.445], [7.38, 13.56, 10.592], [0.455, 4.726, 6.213], [5.933, 12.908, 6.063], [2.256, 11.592, 7.737], [8.74, 10.802, 4.85], [10.457, 1.583, 4.248], [2.626, 2.127, 1.874], [10.274, 10.795, 10.743], [2.032, 5.057, 10.328], [9.445, 5.181, 4.426], [13.526, 8.985, 11.939]], "Se": [[2.439, 11.709, 2.906], [7.642, 12.789, 3.826], [0.004, 13.605, 0.567], [13.479, 5.13, 4.11], [5.438, 11.056, 1.662], [1.077, 13.287, 6.61], [10.59, 10.615, 13.13], [7.587, 3.003, 11.683], [1.054, 8.394, 3.497], [0.02, 10.036, 0.076], [13.614, 3.19, 7.657], [9.998, 5.235, 2.104], [10.612, 0.04, 13.393], [9.536, 11.18, 7.024], [14.059, 6.2, 0.822], [7.908, 11.102, 10.344], [6.48, 5.4, 0.19], [1.592, 1.226, 3.797], [10.81, 4.01, 13.35], [2.814, 9.869, 6.196], [8.304, 8.576, 1.657], [6.743, 9.558, 4.88], [4.336, 3.467, 2.732], [4.28, 6.555, 7.217], [7.909, 2.019, 1.309], [7.378, 3.989, 7.674], [11.532, 12.658, 10.175], [4.692, 7.303, 2.84], [2.975, 11.45, 12.736], [0.267, 6.946, 7.277], [0.85, 3.09, 0.665], [7.843, 0.211, 7.142], [4.718, 1.215, 5.699], [1.639, 7.605, 11.668], [12.051, 0.346, 5.553], [10.807, 1.942, 9.884], [3.835, 0.538, 0.494], [11.156, 12.237, 2.276], [5.57, 5.999, 10.735], [5.185, 8.728, 13.231], [10.601, 3.563, 5.676], [3.463, 3.953, 12.062], [4.608, 9.598, 9.968], [12.686, 10.712, 5.235], [14.044, 4.035, 11.209], [6.535, 13.158, 12.93], [11.444, 8.222, 2.562], [12.149, 7.04, 12.656], [11.07, 8.964, 9.463], [4.049, 12.943, 8.593], [2.653, 3.98, 6.043], [4.878, 2.157, 9.493], [9.998, 5.468, 9.72], [1.445, 0.585, 11.548], [7.718, 8.205, 8.305], [11.755, 1.856, 2.231], [9.778, 7.174, 5.641], [7.095, 4.691, 4.128], [8.25, 7.754, 11.977], [0.901, 10.775, 9.511]]}}, "run_times": ["melt and quench on a learned NEP in LAMMPS, and an anneal on PET-MAD-S 1.6, 6 runs (100 atoms): 774 to 871 s each on 4 vCPUs (AMD EPYC, Intel Xeon).", "r²SCAN+rVV10 relaxation in VASP, 6 runs (100 atoms): 410 to 1,213 s each on 16 vCPUs (AMD EPYC, Intel Xeon).", "r²SCAN response to a field in VASP, 4 runs (100 atoms): 909 to 3,490 s each on 16 vCPUs (AMD EPYC, Intel Xeon).", "r²SCAN+rVV10 force constants in VASP, 4 runs (100 atoms): 427 to 742 s each on 16 vCPUs (AMD EPYC, Intel Xeon).", "r²SCAN+rVV10 elastic constants in VASP, 6 runs (100 atoms): 644 to 2,364 s each on 16 vCPUs (AMD EPYC, Intel Xeon).", "HSE06 levels in VASP, 4 runs (100 atoms): 181 to 262 s each on 16 vCPUs (AMD EPYC, Intel Xeon).", "r²SCAN optical spectrum in VASP, 4 runs (100 atoms): 479 to 641 s each on 16 vCPUs (AMD EPYC, Intel Xeon)."]}